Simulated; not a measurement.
{"formula": "K3Y2PaTe6", "space_group": "C2/m", "property": "magnetic ground state among collinear orders", "method": {"name": "r²SCAN+rVV10", "program": "dft", "known_error": "On compounds of Ce, Yb and the actinides in our tests, it told rightly whether a magnet has a net moment or is an antiferromagnet in 29 of 41, and gave moments to 30 of 43 that have no magnetic order. Its competing phases and elements may have used any of our builds. Put on one zero, their energies agreed within 0.13 meV per atom in nine of ten, but about one magnetic run in fifty ended in another state."}, "notes": ["The moments are spins alone, and a site's is that within a sphere whose radius is about 0.4 of its atom's shortest bond.", "The values with spin–orbit coupling rest on a further run, with no atom moved and the spins started along c. All the others leave it out.", "The polarisation is averaged over about 0.1 eV.", "Few compounds of Pa have been made, so a missing competing phase is likelier than usual.", "A partly filled 5f shell has several states in r²SCAN, and a calculation can end in one that is up to 0.1 eV per atom above the lowest, with another gap and another ranking of the magnetic orders. In our tests, r²SCAN's volumes for metals with moments on uranium, plutonium or americium ran from 6% too small to 15% too large.", "r²SCAN+rVV10 can give a metal moments that are too large, or that the real one lacks, and can choose the wrong order."], "caution": "Some of these results are doubtful; see the notes after them.", "values": {"magnetic_order": "ferromagnetic", "kind_of_order_is_decided_in_this_method": false, "net_moment_μB_per_formula_unit": 1.93, "magnetisation_T": 0.053, "site_moments_μB": {"Y": 0.06, "Pa": 1.46}, "spin_polarisation_at_fermi_level_percent": 74, "with_spin_orbit": {"sizes_of_spin_moments_μB": {"Pa": 1.29}, "net_spin_moment_μB_per_formula_unit": 1.78}, "without_it_on_the_same_k_points": {"sizes_of_spin_moments_μB": {"Pa": 1.46}, "net_spin_moment_μB_per_formula_unit": 1.88}, "list_of_orders_from_another_structure_or_filling": [{"order": "spins opposed in half of the Pa–Pa pairs at 7.76 Å and all at 8.54 Å", "energy_meV_per_magnetic_atom": -39}, {"order": "spins opposed in half of the Pa–Pa pairs at 7.76 Å and none at 8.54 Å", "energy_meV_per_magnetic_atom": -32}, {"order": "spins opposed in none of the Pa–Pa pairs at 7.76 Å and all at 8.54 Å", "energy_meV_per_magnetic_atom": -24}, {"order": "spins opposed in all of the Pa–Pa pairs at 7.76 Å and none at 8.54 Å", "energy_meV_per_magnetic_atom": -21}, {"order": "parallel spins", "energy_meV_per_magnetic_atom": 0}]}, "structure": {"cell": {"a": 7.763, "b": 13.438, "c": 8.527, "beta": 107.68}, "sites": [["K", "2a", 0, 0, 0], ["K", "4g", 0, 0.335, 0], ["Y", "4h", 0, 0.168, 0.5], ["Pa", "2d", 0, 0.5, 0.5], ["Te", "4i", 0.2328, 0, 0.7137], ["Te", "8j", 0.2409, 0.3315, 0.7152]], "relaxed_in": "r²SCAN+rVV10", "starting_structure": "a calculated one from the Alexandria database"}, "ground_state": {"method": "r²SCAN+rVV10", "program": "dft", "energy_above_hull_meV_per_atom": 21}, "notes_on_the_results": {"notes": ["By their coarse meshes of k-points, the list's energies can be several meV off.", "The moments on protactinium are the spins alone, without the orbital moment, which opposes the spin and is usually as large or larger. The real moments on protactinium, and their order, may be quite different, and in many such metals they vanish.", "The magnetic order is undecided, since an order that lay near or below parallel spins in rougher runs has no final run on this structure. The values are for the lowest that has one.", "This is the lowest state found from seven collinear starts. The list's distances and energies, per Pa, are from rougher runs with fewer k-points, on the structure to which parallel spins first relaxed. With the two compared states relaxed and with the full k-points, the best other state (spins opposed in half of the pairs at 7.76 Å and none at 8.54 Å) lies 10.5 meV per Pa higher. The list leaves out further states, from −2.7 up.", "Parallel spins gain 41 meV per Pa in another structure, to which an opposed order led. Much of that gain may come from another filling of the f orbitals, and not from the atoms' moves.", "Another order, which lay 2.7 meV per Pa below parallel spins in the rougher runs, has no final run on this state's structure. So their lead may be smaller.", "The list is from before parallel spins gained 41 meV per Pa, so its differences hold much of that gain, and aren't couplings of the spins.", "It isn't a half-metal: the minority spin has a gap of 1.79 eV, but the Fermi level lies 0.10 eV above it. DFT can miss strong correlation in the 5f bands of protactinium, so the real states at the Fermi level may be quite different."]}}